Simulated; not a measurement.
{"formula": "Y2Ni2Se", "space_group": "R-3m", "property": "magnetic moments under pressure", "method": {"name": "r²SCAN, from cells of slightly less and more volume with the shape and atoms relaxed, at 0 K", "program": "dft", "known_error": "In our tests of r²SCAN on three strongly magnetic metals, the net moment's fall with pressure was within 12% of the measured one in two of them, but three times too small in YFe₂, and in 29 crystals whose d ln m/d ln V was 1 or more, another meta-GGA found no magnetic order in half, and typically differed by a factor of two in the rest."}, "caution": "The crystal's structure or ground state is in some doubt; see the notes after the results.", "values": {"log_moment_slope_with_log_volume": 0.52, "hydrostatic_bulk_modulus_GPa": 91.3}, "structure": {"cell": {"a": 3.935, "c": 22.666}, "sites": [["Y", "6c", 0, 0, 0.4176], ["Ni", "6c", 0, 0, 0.1694], ["Se", "3a", 0, 0, 0]], "relaxed_in": "r²SCAN", "starting_structure": "a calculated one from the Alexandria database"}, "ground_state": {"method": "r²SCAN", "program": "dft", "energy_above_hull_meV_per_atom": 0, "magnetic_order": "antiferromagnetic", "kind_of_order_is_decided_in_this_method": false}, "notes_on_the_results": {"notes": ["With 2% less and more volume (steps of 0.02 in ln V), and the shape and atoms relaxed, in the same magnetic order, the pressure changes by +1.90 and −1.75 GPa, which is a bulk modulus of 91.3 GPa. Each 1% of volume changes a by 0.31% and c by 0.37%.", "The integral of the spin density's size, which is 0.20 μB per atom, changes by −1.31% when squeezed and by +0.77% when stretched, so d ln m/d ln V is 0.52.", "The remaining notes are on the crystal's structure and ground state.", "The magnetic order is undecided, since the lowest states are too close to rank with confidence. DFT often gives a metal weak moments that the real one lacks, so this one's may not be real."]}, "run_times": {"this_property": ["r²SCAN relaxation in a fixed cell, 7 runs (10 atoms, 578 k-points, spin-polarised): from 14 s (1 step) to 25 s (2 steps) on 16 vCPUs, summing to 2.5 min."]}}